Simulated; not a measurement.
{"formula": "CuInSeS", "space_group": "Cc", "property": "point defect", "of": {"defect": "Co on Cu's site"}, "method": {"name": "HSE06 supercell at one k-point, with the atoms held where r²SCAN left them after a search in PBEsol, and corrected for its size", "program": "VASP 6.6.1, with our DFT code for the band gap and the permittivities, and pydefect 0.10.1 for the correction", "known_error": "Twelve levels of V to Ni in five semiconductors, none an oxide or halide, lay 0.2 eV too near the valence band on average and up to 0.75."}, "notes": ["Charges from +4 to −2 were calculated, in a supercell of 48 atoms whose images lie 10.6 Å apart. There, at one mean-value k-point, away from Γ, VASP relaxed 37 defect structures with PBEsol, and then, with r²SCAN, the best at each charge that the defect held. A relaxation stops, often at its first step in the second functional, once it is predicted to gain under 4 meV more in the first or 8 meV in the second, and that gain is counted. One that runs out of steps may have up to 50 meV left. The size correction (after Kumagai and Oba) uses a static permittivity of 11.5 to 12.0 by axis, from our DFT code's perturbation theory with r²SCAN. That functional gives this crystal a direct gap of only 0.25 eV, so the permittivity is a rough one, from a coarse k-mesh that avoids the points of high symmetry.", "VASP then ran HSE06 on four of the defect's structures and on the perfect cell, with the atoms held. Those are the states that were stable in r²SCAN or might become so, with any other spin that lay lowest in PBEsol but that neither of the two could hold, and the hybrid hasn't tested any other charge. The valence-band top is the perfect cell's highest level, moved by r²SCAN's step from its k-point to the true top, and the gap of 1.0 eV is HSE06's by our DFT code.", "Where Co has a partly filled d or f shell, its levels are less sure, since its structures and spins come from semilocal functionals, and a hybrid too can misplace such a shell.", "Only the nearest neighbours are listed, so longer bonds may be left out.", "The remaining notes are on the crystal's structure and ground state.", "r²SCAN puts Cu's and Ag's filled d levels too high, so such a compound's gap is typically 0.6 to 1.1 eV too narrow, and can close."], "caution": "Some of these results are doubtful; see the notes after them.", "structure": {"cell": {"a": 8.006, "b": 8.007, "c": 6.958, "beta": 125.06}, "sites": [["Cu", "4a", 0, 0.1088, 0], ["In", "4a", 0.0193, 0.3709, 0.4992], ["Se", "4a", 0.3713, 0.1419, 0.2489], ["S", "4a", 0.401, 0.3873, 0.7497]], "relaxed_in": "r²SCAN", "starting_structure": "a calculated one from the Open Quantum Materials Database"}, "values": {"host_band_gap_eV": 1.0, "stable_charges": [1, 0], "further_charges_may_be_stable": true, "transition_levels": [{"charges": "+1/0", "above_valence_band_eV": null, "below_conduction_band_eV": null}]}, "ground_state": {"method": "r²SCAN", "program": "our DFT code", "energy_above_hull_meV_per_atom": 2, "magnetic_order": "none"}, "notes_on_the_results": {"notes": ["As the Fermi level rises through the gap, the defect's charge goes from +1 to 0. (+1/0) isn't settled: at a charge of 0, a further electron may well be held like the one before it, but this method can't show by how much. It isn't known whether the defect can turn negative.", "Counting from the valence-band top, the study from r²SCAN's energies, in the same gap, has (+1/0) at 0.93 eV.", "At a charge of +1, with three unpaired electrons and 92% of the atoms' spin on one Co, it has 2 S at 2.30 Å and 2 Se at 2.44 Å, where Cu had 2 S at 2.29 Å and 2 Se at 2.45 Å.", "In HSE06 some of the charge is in a band at a charge of +4 and +2, so those are left out.", "These further numbers aren't settled. By HSE06's own states, at +4, +2, +1 and 0, (+1/0) lies 0.04 eV inside the conduction band."]}, "run_times": {"this_property": ["Our DFT code, r²SCAN single point (8 atoms, 60 k-points): 11 s on 4 vCPUs (AMD EPYC).", "Our DFT code, HSE06 single point with band energies (8 atoms, 75 k-points, bands at 1 k-point): 77 s on 16 vCPUs (AMD EPYC).", "Our DFT code, r²SCAN single point with band energies (8 atoms, 5×5×5 k-mesh, bands at 4 k-points): 16 s on 4 vCPUs (AMD EPYC).", "Our DFT code, r²SCAN DFPT permittivity and Born charges with their ground state (8 atoms, 48 k-points): 2.9 min on 16 vCPUs (AMD EPYC).", "Our DFT code, r²SCAN DFPT Γ-point phonons with their ground state (8 atoms, 48 k-points): 13 min on 16 vCPUs (AMD EPYC).", "pydefect, finite-size charge corrections, 40 runs: 2 to 4 s each on 4 vCPUs, summing to 89 s.", "Its runs, timed or not, include those on the perfect crystal, and the semilocal search for the defect's structures."]}}